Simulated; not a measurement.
{"formula": "V2O5", "space_group": "Pmmn", "property": "point defect", "of": {"defect": "Co on V's site"}, "method": {"name": "HSE06 supercell at one k-point, with the atoms held where r²SCAN+rVV10 left them after a search in PBEsol, and corrected for its size", "program": "VASP 6.6.1, with our DFT code for the band gap and the permittivities, and pydefect 0.10.1 for the correction", "known_error": "Twelve levels of V to Ni in five semiconductors, none an oxide or halide, lay 0.2 eV too near the valence band on average and up to 0.75."}, "notes": ["Charges from +4 to −4 were calculated, in a supercell of 112 atoms whose images lie 11.0 Å apart. There, at one mean-value k-point, away from Γ, VASP relaxed 43 defect structures with PBEsol, and then, with r²SCAN+rVV10, the best at each charge that the defect held. A relaxation stops, often at its first step in the second functional, once it is predicted to gain under 4 meV more in the first or 8 meV in the second, and that gain is counted. One that runs out of steps may have up to 50 meV left. The size correction (after Kumagai and Oba) uses a static permittivity of 5 to 27 by axis.", "The remaining notes are on the crystal's structure and ground state.", "A real form can lie above another if it is made at high pressure or temperature. DFT can also misrank two forms, as r²SCAN puts rutile above anatase, and hcp Co above bcc.", "In our tests on thirteen oxides of pentavalent V, the gap in r²SCAN was from 13% narrower than the measured one to 30% wider, and more often wider."], "caution": "Some of these results are doubtful; see the notes after them.", "values": {"stable_charges": null, "transition_levels": null}, "structure": {"origin_choice": 2, "cell": {"a": 3.535, "b": 11.563, "c": 4.222}, "sites": [["V", "4e", 0.25, 0.1018, 0.1119], ["O", "2a", 0.25, 0.25, 0.0065], ["O", "4e", 0.25, 0.1032, 0.4852], ["O", "4e", 0.25, 0.5687, 0.9962]], "relaxed_in": "r²SCAN+rVV10", "starting_structure": "a measured one from the Crystallography Open Database"}, "ground_state": {"method": "r²SCAN+rVV10", "program": "our DFT code", "energy_above_hull_meV_per_atom": 13, "magnetic_order": "none"}, "notes_on_the_results": {"notes": ["VASP then ran HSE06 on seven of the defect's structures and on the perfect cell, with the atoms held. Those are the states that were stable in r²SCAN or might become so, and the hybrid hasn't tested any other charge. The valence-band top is the perfect cell's highest level, moved by r²SCAN's step from its k-point to the true top, and the gap of 3.3 eV is HSE06's by our DFT code.", "Its levels in HSE06 aren't settled, since not every run finished soundly.", "Counting from the valence-band top, the study from r²SCAN+rVV10's energies, in the same gap, has (+4/+3) at 0.65 eV; (+3/+2) at 1.35 eV; (+2/0) at 1.66 eV; (0/−1) at 2.09 eV.", "These further numbers aren't settled. By HSE06's own states, at +3, +2, +1 and −1, (+3/+2) lies 1.24 eV above the valence-band top, and (+2/−1) lies 1.44 eV below the conduction-band bottom.", "The remaining notes are on the crystal's structure and ground state.", "The crystal's relaxation began in space group Pmn2_1 with 14 atoms in the primitive cell, and ended within 0.03 Å of the higher symmetry of space group Pmmn.", "The crystal lies 13 meV per atom above another structure of this formula, one from our own calculations in space group P4/n."]}, "run_times": {"this_property": ["Our DFT code, r²SCAN single point, 2 runs (14 atoms): 6 s (48 k-points) and 9 s (224 k-points) on 4 vCPUs (AMD EPYC).", "Our DFT code, r²SCAN single point with band energies (14 atoms, 48 k-points, bands at 97 k-points): 7 s on 16 vCPUs (AMD EPYC).", "Our DFT code, r²SCAN single point with band energies, 3 runs (14 atoms): from 8 s (48 k-points, bands at 31 k-points) to 9 s (120 k-points, bands at 4 k-points) on 4 vCPUs (AMD EPYC), summing to 25 s.", "Our DFT code, HSE06 single point with band energies (14 atoms, 64 k-points, bands at 3 k-points): 49 s on 16 vCPUs (AMD EPYC).", "Our DFT code, r²SCAN DFPT Γ-point phonons, permittivity and Born charges with their ground state (14 atoms, 100 k-points, further k-points of its own for the field's response): 31 s on 16 vCPUs (AMD EPYC).", "pydefect, finite-size charge corrections, 55 runs: 2 to 6 s each on 4 vCPUs, summing to 2.7 min.", "Its runs, timed or not, include those on the perfect crystal, and the semilocal search for the defect's structures."]}}